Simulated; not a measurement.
{"formula": "Ag3CuBr6", "space_group": "P2_1/c", "property": "magnetic ground state among collinear orders", "method": {"name": "r²SCAN+rVV10", "program": "dft", "known_error": "On oxides and halides that come out as metals without a U in our tests, it told rightly whether a magnet has a net moment or is an antiferromagnet in 25 of 44, and gave moments to 32 of 38 that have no magnetic order. Its competing phases and elements may have used any of our builds. Put on one zero, their energies agreed within 0.13 meV per atom in nine of ten, but about one magnetic run in fifty ended in another state."}, "notes": ["The moments are spins alone, and a site's is that within a sphere whose radius is about 0.4 of its atom's shortest bond.", "A label such as Br1 counts that element's sites, in the structure's order.", "The polarisation is averaged over about 0.1 eV.", "r²SCAN binds monovalent Cu in halides too weakly against divalent Cu and the metal, by 0.3 to 0.5 eV for each Cu atom in our tests against measurement. So it makes the real CuCl, CuBr and CuI unstable, and halides with less Cu too stable.", "Without a U, r²SCAN+rVV10 can turn an insulating oxide or halide with moments into a metal.", "r²SCAN+rVV10 can give a metal moments that are too large, or that the real one lacks, and can choose the wrong order."], "caution": "Some of these results are doubtful; see the notes after them.", "values": {"magnetic_order": "ferromagnetic", "kind_of_order_is_decided_in_this_method": false, "net_moment_μB_per_formula_unit": 0.95, "magnetisation_T": 0.044, "site_moments_μB": {"Cu": 0.46, "Br1": 0.08, "Br3": 0.08}, "spin_polarisation_at_fermi_level_percent": 11, "list_of_orders": [{"order": "parallel spins", "energy_meV_per_magnetic_atom": 0}, {"order": "spins opposed in all of the Cu–Cu pairs at 4.08 Å, all at 6.69 Å and half at 10.03 Å", "energy_meV_per_magnetic_atom": 1.1}, {"order": "spins opposed in all of the Cu–Cu pairs at 4.08 Å, none at 6.69 Å and none at 10.03 Å", "energy_meV_per_magnetic_atom": 1.2}, {"order": "spins opposed in all of the Cu–Cu pairs at 4.08 Å, none at 6.69 Å and all at 10.03 Å", "energy_meV_per_magnetic_atom": 1.8}]}, "structure": {"cell": {"a": 4.076, "b": 6.686, "c": 18.904, "beta": 98.13}, "sites": [["Ag", "2a", 0, 0, 0], ["Ag", "4e", 0.2314, 0.13, 0.6828], ["Cu", "2d", 0.5, 0, 0.5], ["Br", "4e", 0.1743, 0.6655, 0.0812], ["Br", "4e", 0.1968, 0.012, 0.2372], ["Br", "4e", 0.4277, 0.7069, 0.4217]], "relaxed_in": "r²SCAN+rVV10", "starting_structure": "a calculated one from the Alexandria database"}, "ground_state": {"method": "r²SCAN+rVV10", "program": "dft", "energy_above_hull_meV_per_atom": 25}, "notes_on_the_results": {"notes": ["By their coarse meshes of k-points, the list's energies can be several meV off.", "The magnetic order is undecided, since the lowest states are too close to rank with confidence. One of them has opposed spins and no net moment, and the values are for another.", "This is the lowest state found from 19 collinear starts. The list's distances and energies, per Cu, are from rougher runs with fewer k-points, on the structure relaxed from parallel spins. With the full k-points, and relaxed only where that promised a gain, the best other state (spins opposed in none of the pairs at 4.08 Å, none at 6.69 Å and all at 10.03 Å) lies 0.4 meV per Cu higher. The list leaves out further states, from +1.8 up."]}}